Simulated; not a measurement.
{"formula": "In2SiF6", "space_group": "P-3m1", "property": "band gap", "method": {"name": "HSE06, without phonons or spin–orbit coupling, but for the values that name the coupling", "program": "dft"}, "notes": ["HSE06's band edges were sought on its k-mesh, at points where the ground state's bands lie at or near their edges, and where its own levels pointed to a narrower gap. So a place that symmetry doesn't fix is usually taken from those bands, and is only rough.", "Coordinates of k are in the reciprocal axes of the conventional cell."], "caution": "The crystal's structure or ground state is in some doubt; see the notes after the results.", "structure": {"cell": {"a": 5.684, "c": 4.976}, "sites": [["In", "2d", "1/3", "2/3", 0.2963], ["Si", "1a", 0, 0, 0], ["F", "6i", 0.1419, 0.8581, 0.8057]], "relaxed_in": "r²SCAN", "starting_structure": "a calculated one from the Alexandria database"}, "values": {"band_gap_eV": 4.82, "gap_type": "indirect", "valence_top_at": "near k = (0, 0.37, 0.21)", "conduction_bottom_at": "K", "least_direct_gap_eV": 4.94, "least_direct_gap_at": "near k = (0, 0.39, 0.39)", "band_gap_with_spin_orbit_eV": 4.79}, "ground_state": {"method": "r²SCAN", "program": "dft", "energy_above_hull_meV_per_atom": 19, "band_gap_eV": 4.23, "magnetic_order": "none"}, "notes_on_the_results": {"notes": ["The gap with spin–orbit coupling is HSE06's, less the 0.03 eV that the coupling takes from the gap in r²SCAN on this structure.", "The remaining notes are on the crystal's structure and ground state.", "The crystal lies 19 meV per atom above another structure of this formula, one built by analogy with a form of In₂TiF₆, in space group Fmmm."], "on_the_method": {"known_error": "In our tests on ten ionic halides to which it gave 4 to 6 eV, HSE06 was 1.1 to 2.6 eV narrower than the measured band gap."}}, "run_times": {"this_property": ["HSE06 single point with band energies (9 atoms, 48 k-points, bands at 4 k-points): 11 s on 16 vCPUs (AMD EPYC).", "r²SCAN+SOC single point with band energies (9 atoms, 80 k-points, with a search for the band edges over many further k-points): 5 s on 16 vCPUs (AMD EPYC).", "Together these used 4.3 vCPU-minutes.", "Of these, the runs added for a study of the band edges with spin–orbit coupling (methods run: r²SCAN+SOC) used 80 vCPU-seconds.", "A calculation may also rest on runs that weren't added for it."]}}